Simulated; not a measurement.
{"fragment": "H2", "formula": "H2", "covered_by": "Cl*, 12 in the cell, or 9.6 a nm²", "face": "tetragonal WSi₂(112)", "about": "Part of a network of reactions for the thermal atomic layer deposition of WSi2 on itself. The slab was cut from the crystal at rev-vdW-DF2's lattice (a = 3.226, c = 7.858 Å), and is 8.4 Å thick, with its lowest 57% of atoms held and Si outermost. In rev-vdW-DF2 it had the lowest surface energy of 19 endings of 9 low-index faces that aren't polar, each in its smallest cell, at chemical potentials midway between those of the film's equilibria with its two neighbouring solids. In rev-vdW-DF2's tests of this slab with Cl, CO and an adatom, a finer k-mesh than the energies' moved an energy of adsorption by up to 0.005 eV (0.3%), a wider cell (where the site was the same) by 0.04 eV (2.4%), and more held layers by 0.09 eV (5.5%), where the percentages are of those energies' mean size. Its outer atoms shift off their symmetric places, in patterns that lie within 0.02 eV a cell of one another. The film is taken to be this form of the crystal, though it may grow in another, or be amorphous.", "method": "Plane-wave PAW DFT in our DFT code. rev-vdW-DF2 made the structures and vibrations, from starts that learned potentials proposed, and r²SCAN+rVV10, optB88-vdW and RPBE are single points on those structures. optB88-vdW is close kin to rev-vdW-DF2, so their agreement shows little. RPBE has no dispersion, so it binds large fragments too weakly, to the slab and to each other. A star marks what is adsorbed. Energies are electronic, with no zero-point energy unless they say so. PET-MAD ran with D3 dispersion. The slab is W24Si60, with its lowest 48 atoms held, in a cell of 1.24 nm² by 27.5 Å, with a dipole correction. Its k-mesh is 2×2 shifted for structures and 3×3 for energies, which are extrapolated from a Gaussian smearing of 0.2 eV. Each energy had a search for lower electronic states. rev-vdW-DF2's also tested for a magnet, and the other methods have spin only where it found one. In a bond or a structure the slab's atoms are marked (s) and the layer's (l), and z is from the slab's highest atom under the layer alone. Atoms count as bonded within 1.22 times the sum of their covalent radii plus 0.1 Å, and hollows of different stacking aren't told apart. Wavenumbers are with the slab held still, so by the reduced mass the stretch of a bond to one of its atoms is too low, by up to about half where that atom is much the lighter. The layer is held still too, so the stretch of a heavy atom's bond to one of its light atoms can be several times too low. The layer's copies are spectators, and whatever the equation names is added to them. Every structure has that same count, which stay whole on the slab but are arranged anew, and its energy is taken against the layer alone, as its own search arranged it, which needn't be the lowest way. What is added can squeeze the spectators into the rest of a small cell, which can cost more than on a wide face at this coverage. Only a metal atom that is added, bare or in a complex, may bond to spectators, and not if one of its ligands is their like. Any other bond to one counts as another species, and so as another step. Whether such a layer would form, or last at a process's temperature, isn't tested here.", "the_layer_alone_in_rev-vdW-DF2": {"copies_by_their_bonds": {"Cl to 1 Si": 9, "Cl to 1 Si and 1 W": 3}, "it_rebuilds_the_face": "It moves atoms of the slab by up to about 1.8 Å."}, "known_errors": ["Against 9 binding energies of H, O and small molecules on Ru, Rh and Ir, derived from measurements, the mean absolute error was 0.33 eV (29% of the mean size) in rev-vdW-DF2, 0.49 (43%) in r²SCAN+rVV10, 0.33 (29%) in optB88-vdW and 0.29 (25%) in RPBE. In rev-vdW-DF2, all of them were too strong. RPBE's error is mostly that of NH₃ and two alkanes, which it binds too weakly or not at all. In rev-vdW-DF2, 7 differences between them of over 0.2 eV (0.61 on average) were 25% off, and 100% had the right sign. So rev-vdW-DF2 missed our pass mark (0.2 eV and 25%, with differences under 50% off and 85% right in sign). Trends between faces are barely tested. No measured case had a halogen, a precursor or a large ligand, or was on Mo or a compound.", "That check is of clean faces. Among spectators only two values were checked, water's binding among O on Ru and CO's barrier to burning among O on Rh (with 0.44 of a layer, against the measured 0.5), and the mean absolute error was 0.18 eV (20% of the mean size) in rev-vdW-DF2, 0.33 (37%) in r²SCAN+rVV10, 0.18 (21%) in optB88-vdW and 0.27 (30%) in RPBE. These are too few for a pass.", "A lower arrangement may exist. A fragment that is no step's reactant has seldom had such a start.", "Of 161 random states and tops on covered faces, a search twice as long from another seed found one lower by over 0.1 eV for 29 (18%), by 1.12 eV at most, and only a higher one for 25. It found one for 1 of the 2 that had none.", "In 14 random cases with no spin in the narrower cells, VASP's r²SCAN+rVV10 gave the saddles' heights over their two ends within 0.008 eV of this program's on average (1.0% of their mean size), and 0.04 eV at worst."], "search": "The learned potential PET-MAD relaxed 112 starts, and then 96 changes to the lowest. The starts brought the free molecule down onto the layer or into a hole in it, or took its poses from the clean face, so a lower form may lie behind a barrier. Some were set aside, as it left the surface (7 starts); one of the slab's atoms left its site (3 starts); two spectators came within bonding distance (1 start). Another learned potential relaxed the lowest again. DFT relaxed 6 of the proposed structures.", "reaction": "H2(g) → H2*", "its_energy_eV": {"covered": {"rev-vdW-DF2": -0.04, "r²SCAN+rVV10": -0.03, "optB88-vdW": -0.06, "RPBE": 0.01, "range": "0.07 eV, of values near zero (0.03 eV without RPBE)", "signs": "too near zero to tell"}, "clean": {"rev-vdW-DF2": -0.06, "r²SCAN+rVV10": -0.06, "optB88-vdW": -0.08, "RPBE": 0.02}}, "rise_from_the_clean_face_eV": {"rev-vdW-DF2": 0.02, "r²SCAN+rVV10": 0.02, "optB88-vdW": 0.02, "RPBE": -0.01, "range": "0.03 eV, of values near zero (0.00 eV without RPBE)", "signs": "too near zero to tell"}, "in_rev-vdW-DF2": {"bonded": "it lies clear of the slab", "bonded_on_the_clean_face": "no bond to the slab", "bonds_to_the_slab_Å": "none, and the nearest contact is 5.15 Å", "own_bonds_Å": {"H1–H2": 0.75}, "bader_charge_e": 0.0, "bader_charges_e": {"H1": 0.0, "H2": -0.0}, "work_function_eV": {"the_layer_alone": 5.76, "with_it": 5.76}, "wavenumbers_cm-1": "111i 70 88 96 107 4297", "to_the_nearest_spectators_Å": ["H1–Cl(l) 3.40", "H2–Cl(l) 3.41", "H2–Cl(l) 3.66"], "structure_Å": "H1 0.00 0.00 3.97; H2 -0.06 0.75 4.01; Cl(l) -0.65 -1.98 1.29; Cl(l) 1.16 0.97 0.84; Cl(l) -2.24 0.99 1.08"}, "doubts": ["Some of these results are doubtful; see the notes after them."], "notes_on_the_results": {"doubts": ["H2* has an imaginary mode, of 111i cm⁻¹, so a lower structure may lie near.", "H2*, with the layer, moves an atom of the slab by about 1.72 Å, so it doesn't simply lie on the face as that was cut."]}, "run_times": ["a search for a fragment's layers with the learned potential PET-MAD (102 atoms): 2,910 s on 16 vCPUs (AMD EPYC).", "anneals by molecular dynamics, and relaxations with a learned potential, and not DFT (96 atoms): 105 s on one shared H100.", "relaxations with a learned potential, and not DFT, 2 runs (96 to 98 atoms): 2 s each on one shared H100.", "rev-vdW-DF2 relaxation of a slab in our DFT code, 12 runs (96 to 98 atoms): 86 to 566 s each on 16 vCPUs (AMD EPYC, Intel Xeon).", "rev-vdW-DF2 single point on a slab in our DFT code, with a search for lower electronic states, 6 runs (96 to 98 atoms): 19 to 358 s each on 16 vCPUs (AMD EPYC).", "a search for a fragment's poses with the learned potential PET-MAD (86 atoms): 230 s on 16 vCPUs (AMD EPYC).", "a search for a fragment's poses among spectators with the learned potential PET-MAD (98 atoms): 901 s on 16 vCPUs (Intel Xeon).", "r²SCAN+rVV10 single point on a slab in our DFT code, with a search for lower electronic states, 3 runs (96 to 98 atoms): 122 to 246 s each on 16 vCPUs (AMD EPYC, Intel Xeon).", "optB88-vdW single point on a slab in our DFT code, with a search for lower electronic states, 3 runs (96 to 98 atoms): 34 to 48 s each on 16 vCPUs (AMD EPYC).", "RPBE single point on a slab in our DFT code, with a search for lower electronic states, 3 runs (96 to 98 atoms): 28 to 67 s each on 16 vCPUs (AMD EPYC, Intel Xeon).", "rev-vdW-DF2 force constants of an adsorbate by finite differences in our DFT code (98 atoms): 405 s on 16 vCPUs (Intel Xeon)."]}